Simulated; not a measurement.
{"formula": "VMnPd3", "space_group": "C2/c", "property": "altermagnetism and spin splitting", "method": {"name": "r²SCAN", "program": "dft", "known_error": "Its classing of a given order agreed with a second analysis for all 137 antiferromagnets in our tests, so it is as sure as the calculated order and structure."}, "notes": ["The remaining notes are on the crystal's structure and ground state.", "r²SCAN can give a metal moments that are too large, or that the real one lacks, and can choose the wrong order."], "structure": {"cell": {"a": 4.69, "b": 13.962, "c": 4.687, "beta": 107.35}, "sites": [["V", "4e", 0, 0.1471, 0.25], ["Mn", "4e", 0, 0.3519, 0.25], ["Pd", "4e", 0, 0.5535, 0.25], ["Pd", "4e", 0, 0.7501, 0.25], ["Pd", "4e", 0, 0.9472, 0.25]], "relaxed_in": "r²SCAN", "starting_structure": "a calculated one from the Alexandria database"}, "values": {"is_altermagnet": false, "largest_spin_moment_within_a_sphere_μB": 3.99}, "ground_state": {"method": "r²SCAN", "program": "dft", "energy_above_hull_meV_per_atom": 47, "magnetic_order": "antiferromagnetic"}, "notes_on_the_results": {"notes": ["In the calculated order, spins are opposed in all of the Mn–V pairs at 2.78 Å and in all at 2.86 Å. The real crystal's pattern can be another.", "It isn't an altermagnet, since a translation takes one spin's atoms to the other's, which makes the two spins' bands the same at every k-point. None of the orders that were searched is one."]}}